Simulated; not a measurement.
{"formula": "SrRu2SiP", "space_group": "I4mm", "property": "surface energy and work function", "of": {"face": "(1 0 3)", "terminations": ["Ru, with P at 0.54 Å beneath it as cut", "Ru, with Si at 0.48 Å beneath it as cut"]}, "method": {"name": "r²SCAN on a slab", "program": "dft", "known_error": "In our r²SCAN tests, work functions were 0.2 eV too low on average and up to 0.7 (37 faces of 16 crystals), and five elements' mean surface energies within 21% of measurement; compounds' are untested."}, "notes": ["The surface stress is rough: in our test on one face of a metal, it went from 0.8 to 1.9 N/m with the mesh and the thickness.", "The slab's two sides differ, so its energy and stress are their means, and any pair of numbers is in the order of the terminations.", "The slab is bare and stoichiometric. A learned potential (PET-OMat) chose its cut and starting positions, from which r²SCAN relaxed it, with its middle held. A reconstruction may have been missed, and no other thickness was tried."], "caution": "Some of these results are doubtful; see the notes after them.", "values": {"mean_surface_energy_J_per_m2": 1.37, "work_function_eV": [3.62, 3.72], "mean_tensile_surface_stress_averaged_over_directions_N_per_m": 1.2, "outer_atoms_move_out_from_slab_middle_A": [{"Ru": -0.27}, {"Ru": -0.29}]}, "structure": {"cell": {"a": 4.141, "c": 10.506}, "sites": [["Sr", "2a", 0, 0, 0], ["Ru", "4b", 0, 0.5, 0.2454], ["Si", "2a", 0, 0, 0.3518], ["P", "2a", 0, 0, 0.6455]], "relaxed_in": "r²SCAN", "starting_structure": "a guess, made by putting other elements into another crystal's structure, and relaxing or resizing it with learned potentials", "slab": {"atoms": 30, "thickness_A": 16.0, "surface_cell": {"a": 4.14, "b": 8.39, "gamma": 104.3}}}, "ground_state": {"method": "r²SCAN", "program": "dft", "energy_above_hull_meV_per_atom": 5, "magnetic_order": "none"}, "notes_on_the_results": {"notes": ["Those differ slightly, which adds to the error of any difference between the runs, and can by itself fail a check.", "The cut breaks 5.9 Ru–Ru (2.93 Å), 5.9 Sr–P (3.30 Å), 5.9 Sr–Si (3.32 Å), 3.0 Ru–P (2.32 Å) and 3.0 Ru–Si (2.35 Å) bonds per nm², for the two new faces together."]}, "run_times": {"this_property": ["The learned potential PET-OMat, first guess at the structure, which DFT may not use (5 atoms): 11 s on 4 vCPUs (AMD EPYC).", "The learned potential PET-OMat, screening and relaxations of candidate slabs, 3 runs (at most 112 atoms): from 43 s (1 face) to 3.2 min (12 faces) on 16 vCPUs, summing to 4.9 min.", "r²SCAN relaxation in a fixed cell, 4 runs (cell with vacuum): from 14 s (15 atoms, 81 k-points, 5 steps) to 56 s (40 atoms, 30 k-points, 5 steps) on 16 vCPUs (AMD EPYC), summing to 2.5 min.", "r²SCAN single point, 4 runs: from 86 s (5 atoms, 2,548 k-points) to 2.4 min (5 atoms, 2,450 k-points) on 4 vCPUs (Intel Xeon), summing to 7.2 min.", "r²SCAN single point, 5 runs: from 30 s (20 atoms, 196 k-points, cell with vacuum) to 2.5 min (40 atoms, 63 k-points, cell with vacuum) on 16 vCPUs, summing to 6.7 min.", "r²SCAN relaxation in a fixed cell (30 atoms, 49 k-points, cell with vacuum, 4 steps): 5.2 min on 16 vCPUs (Intel Xeon).", "r²SCAN single point (30 atoms, 100 k-points, cell with vacuum): 2.8 min on 16 vCPUs (Intel Xeon).", "Together these used 6.4 vCPU-hours.", "These runs were for 5 cuts of its faces together."]}}